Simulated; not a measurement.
{"series": "Core levels after adsorption of HfCl4 on fluorinated SiO₂", "what_changes": "its form and face", "about": "These values are gathered from the members' own records, and the series may have further members that aren't given here. A pair of members is compared in the methods that have both. The methods disagree on it if two put it in opposite orders, each by more than any stated margin, and it's otherwise too close to tell if one is within that margin. Signs are counted likewise. A percentage is null where the mean size is within the margin. Agreement between methods doesn't show that they're right.", "quantities": [{"quantity": "Hf 4f7/2 binding energy from the clean face's vacuum level, in eV", "methods_and_checks": ["Plane-wave PAW DFT in VASP 6.6.1, as the difference of total energies with and without a core hole, corrected on a surface for the hole's periodic images. Each functional takes the same structure, which r²SCAN+rVV10 in our DFT code relaxed, mostly from a learned potential's proposal. Each element's binding energies are tied to one measured line, so the functionals' agreement on their size shows little, and it's their changes between members that test them. The runs have a frozen core, and on our test molecules r²SCAN's 2p shifts of Al, Si, P and S were on average 6 to 7% larger than all-electron PySCF's, by up to 0.6 eV, and some metals' were off by as large a share or more. A small shift whose initial- and final-state parts nearly cancel can be off by a larger one. A member with unlike atoms of an element gives the sort that its note names. Unless the quantity names an element, that atom can be of another element from one member to the next, as the one that binds comes first. Outside metals each face has its own zero, its vacuum level, so a change of binding energy between faces includes that of their potentials, and spectra wouldn't show it as it stands. Members can differ in their site and coverage, and their own records have the known errors."], "members": [{"member": "α-cristobalite SiO₂(101) with 4.9 F per nm²", "note": "4f7/2 of Hf in HfCl4, bonded to 4 Cl, and to F of the surface; its sort is unchecked against measurements", "r²SCAN": 23.68, "HSE06": 23.68, "PBEsol": 23.24}, {"member": "amorphous SiO₂ with 4.1 F per nm²", "note": "4f7/2 of Hf in HfCl4, bonded to 4 Cl, and to F of the surface; its sort is unchecked against measurements", "r²SCAN": 23.64, "HSE06": 23.65, "PBEsol": 23.21}], "agreement": {"margin": 0.1, "all methods": {"on_each_member's_sign": {"agree": 2, "disagree": 0}, "on_each_pair's_order": {"agree": 0, "disagree": 0, "too_close_to_tell": 1}}, "HSE06 against r²SCAN": {"on_each_member's_sign": {"agree": 2, "disagree": 0}, "on_each_pair's_order": {"agree": 0, "disagree": 0, "too_close_to_tell": 1}, "mean_difference": 0.005, "mean_absolute_difference_as_percent_of_the_mean_size": 0.0, "mean_absolute_difference_in_changes_between_members_as_percent_of_their_mean_size": null}, "PBEsol against r²SCAN": {"on_each_member's_sign": {"agree": 2, "disagree": 0}, "on_each_pair's_order": {"agree": 0, "disagree": 0, "too_close_to_tell": 1}, "mean_difference": -0.435, "mean_absolute_difference_as_percent_of_the_mean_size": 1.8, "mean_absolute_difference_in_changes_between_members_as_percent_of_their_mean_size": null}}}, {"quantity": "shift from free HfCl4's Hf bonded to 4 Cl, in eV", "methods_and_checks": ["Plane-wave PAW DFT in VASP 6.6.1, as the difference of total energies with and without a core hole, corrected on a surface for the hole's periodic images. Each functional takes the same structure, which r²SCAN+rVV10 in our DFT code relaxed, mostly from a learned potential's proposal. Each element's binding energies are tied to one measured line, so the functionals' agreement on their size shows little, and it's their changes between members that test them. The runs have a frozen core, and on our test molecules r²SCAN's 2p shifts of Al, Si, P and S were on average 6 to 7% larger than all-electron PySCF's, by up to 0.6 eV, and some metals' were off by as large a share or more. A small shift whose initial- and final-state parts nearly cancel can be off by a larger one. A member with unlike atoms of an element gives the sort that its note names. Unless the quantity names an element, that atom can be of another element from one member to the next, as the one that binds comes first. Outside metals each face has its own zero, its vacuum level, so a change of binding energy between faces includes that of their potentials, and spectra wouldn't show it as it stands. Members can differ in their site and coverage, and their own records have the known errors."], "members": [{"member": "α-cristobalite SiO₂(101) with 4.9 F per nm²", "note": "4f7/2 of Hf in HfCl4, bonded to 4 Cl, and to F of the surface; counted from free HfCl4's Hf bonded to 4 Cl; its sort is unchecked against measurements", "r²SCAN": -0.59, "HSE06": -0.58, "PBEsol": -0.64}, {"member": "amorphous SiO₂ with 4.1 F per nm²", "note": "4f7/2 of Hf in HfCl4, bonded to 4 Cl, and to F of the surface; counted from free HfCl4's Hf bonded to 4 Cl; its sort is unchecked against measurements", "r²SCAN": -0.63, "HSE06": -0.62, "PBEsol": -0.68}], "agreement": {"margin": 0.1, "all methods": {"on_each_member's_sign": {"agree": 2, "disagree": 0}, "on_each_pair's_order": {"agree": 0, "disagree": 0, "too_close_to_tell": 1}}, "HSE06 against r²SCAN": {"on_each_member's_sign": {"agree": 2, "disagree": 0}, "on_each_pair's_order": {"agree": 0, "disagree": 0, "too_close_to_tell": 1}, "mean_difference": 0.01, "mean_absolute_difference_as_percent_of_the_mean_size": 1.6, "mean_absolute_difference_in_changes_between_members_as_percent_of_their_mean_size": null}, "PBEsol against r²SCAN": {"on_each_member's_sign": {"agree": 2, "disagree": 0}, "on_each_pair's_order": {"agree": 0, "disagree": 0, "too_close_to_tell": 1}, "mean_difference": -0.05, "mean_absolute_difference_as_percent_of_the_mean_size": 8.2, "mean_absolute_difference_in_changes_between_members_as_percent_of_their_mean_size": null}}}, {"quantity": "Cl 2p3/2 binding energy from the clean face's vacuum level, in eV", "methods_and_checks": ["Plane-wave PAW DFT in VASP 6.6.1, as the difference of total energies with and without a core hole, corrected on a surface for the hole's periodic images. Each functional takes the same structure, which r²SCAN+rVV10 in our DFT code relaxed, mostly from a learned potential's proposal. Each element's binding energies are tied to one measured line, so the functionals' agreement on their size shows little, and it's their changes between members that test them. The runs have a frozen core, and on our test molecules r²SCAN's 2p shifts of Al, Si, P and S were on average 6 to 7% larger than all-electron PySCF's, by up to 0.6 eV, and some metals' were off by as large a share or more. A small shift whose initial- and final-state parts nearly cancel can be off by a larger one. A member with unlike atoms of an element gives the sort that its note names. Unless the quantity names an element, that atom can be of another element from one member to the next, as the one that binds comes first. Outside metals each face has its own zero, its vacuum level, so a change of binding energy between faces includes that of their potentials, and spectra wouldn't show it as it stands. Members can differ in their site and coverage, and their own records have the known errors."], "members": [{"member": "α-cristobalite SiO₂(101) with 4.9 F per nm²", "note": "2p3/2 of Cl in HfCl4, bonded to Hf; its sort is unchecked against measurements", "r²SCAN": 205.32, "HSE06": 205.34, "PBEsol": 205.31}, {"member": "amorphous SiO₂ with 4.1 F per nm²", "note": "2p3/2 of Cl in HfCl4, bonded to Hf; its sort is unchecked against measurements", "r²SCAN": 205.39, "HSE06": 205.4, "PBEsol": 205.36}], "agreement": {"margin": 0.1, "all methods": {"on_each_member's_sign": {"agree": 2, "disagree": 0}, "on_each_pair's_order": {"agree": 0, "disagree": 0, "too_close_to_tell": 1}}, "HSE06 against r²SCAN": {"on_each_member's_sign": {"agree": 2, "disagree": 0}, "on_each_pair's_order": {"agree": 0, "disagree": 0, "too_close_to_tell": 1}, "mean_difference": 0.015, "mean_absolute_difference_as_percent_of_the_mean_size": 0.0, "mean_absolute_difference_in_changes_between_members_as_percent_of_their_mean_size": null}, "PBEsol against r²SCAN": {"on_each_member's_sign": {"agree": 2, "disagree": 0}, "on_each_pair's_order": {"agree": 0, "disagree": 0, "too_close_to_tell": 1}, "mean_difference": -0.02, "mean_absolute_difference_as_percent_of_the_mean_size": 0.0, "mean_absolute_difference_in_changes_between_members_as_percent_of_their_mean_size": null}}}, {"quantity": "shift from free HfCl4's Cl bonded to Hf, in eV", "methods_and_checks": ["Plane-wave PAW DFT in VASP 6.6.1, as the difference of total energies with and without a core hole, corrected on a surface for the hole's periodic images. Each functional takes the same structure, which r²SCAN+rVV10 in our DFT code relaxed, mostly from a learned potential's proposal. Each element's binding energies are tied to one measured line, so the functionals' agreement on their size shows little, and it's their changes between members that test them. The runs have a frozen core, and on our test molecules r²SCAN's 2p shifts of Al, Si, P and S were on average 6 to 7% larger than all-electron PySCF's, by up to 0.6 eV, and some metals' were off by as large a share or more. A small shift whose initial- and final-state parts nearly cancel can be off by a larger one. A member with unlike atoms of an element gives the sort that its note names. Unless the quantity names an element, that atom can be of another element from one member to the next, as the one that binds comes first. Outside metals each face has its own zero, its vacuum level, so a change of binding energy between faces includes that of their potentials, and spectra wouldn't show it as it stands. Members can differ in their site and coverage, and their own records have the known errors."], "members": [{"member": "α-cristobalite SiO₂(101) with 4.9 F per nm²", "note": "2p3/2 of Cl in HfCl4, bonded to Hf; counted from free HfCl4's Cl bonded to Hf; its sort is unchecked against measurements", "r²SCAN": -0.81, "HSE06": -0.81, "PBEsol": -0.82}, {"member": "amorphous SiO₂ with 4.1 F per nm²", "note": "2p3/2 of Cl in HfCl4, bonded to Hf; counted from free HfCl4's Cl bonded to Hf; its sort is unchecked against measurements", "r²SCAN": -0.74, "HSE06": -0.75, "PBEsol": -0.77}], "agreement": {"margin": 0.1, "all methods": {"on_each_member's_sign": {"agree": 2, "disagree": 0}, "on_each_pair's_order": {"agree": 0, "disagree": 0, "too_close_to_tell": 1}}, "HSE06 against r²SCAN": {"on_each_member's_sign": {"agree": 2, "disagree": 0}, "on_each_pair's_order": {"agree": 0, "disagree": 0, "too_close_to_tell": 1}, "mean_difference": -0.005, "mean_absolute_difference_as_percent_of_the_mean_size": 0.6, "mean_absolute_difference_in_changes_between_members_as_percent_of_their_mean_size": null}, "PBEsol against r²SCAN": {"on_each_member's_sign": {"agree": 2, "disagree": 0}, "on_each_pair's_order": {"agree": 0, "disagree": 0, "too_close_to_tell": 1}, "mean_difference": -0.02, "mean_absolute_difference_as_percent_of_the_mean_size": 2.6, "mean_absolute_difference_in_changes_between_members_as_percent_of_their_mean_size": null}}}]}